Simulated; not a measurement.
{"formula": "S", "space_group": "R-3", "property": "relaxed structure and ground state", "method": {"name": "PBEsol", "program": "dft", "in_general": "The crystal is relaxed with density functional theory in a plane-wave PAW code, using PBEsol, a GGA functional, with spin. DFT starts from a learned potential's guess (PET-MAD or PET-OMat) where that lies near the starting structure, and from the starting structure too where the guess goes far. A few collinear magnetic orders are tried wherever a moment survives, and the relaxation keeps the starting symmetry unless such an order lowers it. All this is at 0 K, for perfectly ordered crystals, without zero-point energy, spin–orbit coupling, a Hubbard U or long-range dispersion forces."}, "structure": {"cell": {"a": 10.417, "c": 4.386}, "sites": [["S", "18f", 0.0435, 0.1973, 0.1026]], "relaxed_in": "PBEsol", "starting_structure": "a measured one from the Crystallography Open Database", "before_relaxation": {"space_group": "R-3", "cell": {"a": 10.818, "c": 4.28}, "sites": [["S", "18f", 0.0428, 0.1882, 0.1055]]}}, "values": {"volume_Å3_per_atom": 22.9, "density_g_per_cm3": 2.33, "formation_energy_eV_per_atom": 0.04, "band_gap_eV": 1.99, "least_direct_gap_eV": 2.1, "magnetic_order": "none"}, "measured": ["Measured at an unlisted temperature: a = 10.818 Å and c = 4.280 Å (Donohue et al., Journal of the American Chemical Society, 1961; COD 9012311). The relaxed volume is 5.0% smaller. In the measured cell, the relaxed fractional coordinates put every atom within 0.10 Å of its measured place."], "notes_on_the_results": {"notes": ["Relaxed S: space group R-3, 6 atoms in the primitive cell, 22.90 Å³ per atom, 2.33 g/cm³", "Neighbours: S has 2 S at 2.08 Å (103° apart).", "The strongest bonds, judged by their lengths, form separate S₆ groups, and the shortest contact between those is S–S at 3.27 Å.", "Formation energy: 0.040 eV per atom, from orthorhombic S₈ (space group Fddd).", "Magnetism: no moments survive from a start with parallel spins.", "Band gap (PBEsol): 1.99 eV, indirect, from the zone-boundary point k = (0, 1, 0.5) to a point near k = (0.53, −0.48, 0.16). The least direct gap is 2.10 eV, at a point near k = (0.2, 0.75, 0.47). Here k is in the reciprocal axes of the conventional cell."]}, "run_times": {"this_calculation": ["PBEsol single point (6 atoms, 56 k-points, spin-polarised): 3 s on 4 vCPUs (Intel Xeon).", "PBEsol relaxation, 3 runs (6 atoms): from 5 s (56 k-points, 10 steps) to 6 s (320 k-points, 2 steps) on 4 vCPUs, summing to 16 s.", "PBEsol single point with band energies, 5 runs (6 atoms, 112 k-points): from 3 s (bands at 19 k-points) to 4 s (bands at 57 k-points) on 4 vCPUs (Intel Xeon), summing to 18 s.", "Together these used 2.5 vCPU-minutes."]}}